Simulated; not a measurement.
{"formula": "Ta2Cr2C3", "space_group": "C2/m", "property": "magnetic ground state among collinear orders", "method": {"name": "r²SCAN", "program": "dft", "known_error": "On metals of V to Ni other than oxides and halides in our tests, it told rightly whether a magnet has a net moment or is an antiferromagnet in 82 of 96, made strong magnets' net moments 14% too large on average, and gave moments to 13 of 22 that have no magnetic order. Its competing phases and elements may have used one too. Put on one zero, their energies agreed within 0.13 meV per atom in nine of ten, but about one magnetic run in fifty ended in another state."}, "notes": ["The moments are spins alone, and a site's is that within a sphere whose radius is about 0.4 of its atom's shortest bond.", "The values with spin–orbit coupling rest on a further run, with no atom moved and the spins started along c. All the others leave it out.", "r²SCAN can give a metal moments that are too large, or that the real one lacks, and can choose the wrong order."], "caution": "Some of these results are doubtful; see the notes after them.", "structure": {"cell": {"a": 10.331, "b": 3.061, "c": 5.143, "beta": 107.78}, "sites": [["Ta", "4i", 0.3868, 0, 0.1512], ["Cr", "4i", 0.1531, 0, 0.3461], ["C", "2a", 0, 0, 0], ["C", "4i", 0.2439, 0, 0.7455]], "relaxed_in": "r²SCAN", "starting_structure": "a calculated one from the Alexandria database"}, "values": {"magnetic_order": "antiferromagnetic", "kind_of_order_is_decided_in_this_method": true, "net_moment_μB_per_formula_unit": 0.0, "site_moments_μB": {"Ta": [0.03, -0.03], "Cr": [1.32, -1.32]}, "with_spin_orbit": {"sizes_of_spin_moments_μB": {"Cr": 1.32}}, "without_it_on_the_same_k_points": {"sizes_of_spin_moments_μB": {"Cr": 1.32}}, "list_of_orders": [{"order": "the ground state's order (spins opposed in all of the Cr–Cr pairs at 2.62 Å, none at 3.93 Å and all at 3.97 Å)", "energy_meV_per_magnetic_atom": -50}, {"order": "spins opposed in all of the Cr–Cr pairs at 2.62 Å, none at 3.93 Å and none at 3.97 Å", "energy_meV_per_magnetic_atom": -47}, {"order": "spins opposed in all of the Cr–Cr pairs at 2.62 Å, all at 3.93 Å and all at 3.97 Å", "energy_meV_per_magnetic_atom": -36}, {"order": "spins opposed in half of the Cr–Cr pairs at 2.62 Å, none at 3.93 Å and all at 3.97 Å", "energy_meV_per_magnetic_atom": -24}, {"order": "parallel spins", "energy_meV_per_magnetic_atom": 0}]}, "ground_state": {"method": "r²SCAN", "program": "dft", "energy_above_hull_meV_per_atom": 0}, "notes_on_the_results": {"notes": ["By their coarse meshes of k-points, the list's energies can be several meV off.", "Spins are opposed in all of the Cr–Cr pairs at 2.63 Å and in none at 3.06 Å.", "This is the lowest state found from 18 collinear starts. The list's distances and energies, per Cr, are from rougher runs with fewer k-points, on the structure relaxed from parallel spins. With the two compared states relaxed and with the full k-points, this state lies 55 meV per Cr below parallel spins. The list leaves out further states, from −15.4 up."]}}